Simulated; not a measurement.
{"formula": "CsK3Cu2P2", "space_group": "Pm", "property": "refractive index and optical absorption", "method": {"name": "r²SCAN+rVV10 by independent particles, moved to HSE06's gap, without excitons, local fields, phonons or spin–orbit coupling", "program": "dft", "known_error": "In our tests on 54 crystals with direct gaps over 1.2 eV, it missed the refractive index measured below the gap by 3% on average, while Abbe numbers were about a quarter too high, and absorption near the edge was often only half the measured."}, "notes": ["The onsets share the error of HSE06's gap. In our tests on 80 compounds of Cu or Ag, HSE06 missed the measured gap by 0.35 eV on average, and was usually too narrow.", "The remaining notes are on the crystal's structure and ground state.", "The gap in r²SCAN+rVV10 is typically 20 to 30% too narrow, by our tests."], "caution": "Some of these results are doubtful; see the notes after them.", "structure": {"cell": {"a": 5.947, "b": 5.767, "c": 6.677, "beta": 108.31}, "sites": [["Cs", "1a", 0, 0, 0], ["K", "1a", 0.3529, 0, 0.6811], ["K", "1b", 0.1069, 0.5, 0.353], ["K", "1b", 0.7627, 0.5, 0.6755], ["Cu", "2c", 0.5616, 0.2565, 0.1854], ["P", "1a", 0.7544, 0, 0.4275], ["P", "1b", 0.3589, 0.5, 0.9367]], "relaxed_in": "r²SCAN+rVV10", "starting_structure": "a calculated one from the Open Quantum Materials Database"}, "values": {"refractive_index_at_long_wavelengths": 2.46, "electronic_permittivity": 6.05, "refractive_index_at_589_nm": 2.99, "refractive_index_at_589_nm_by_polarisation": {"at 30° from a": 2.46, "at 49° from c": 2.88, "along b": 3.53}, "birefringence_at_long_wavelengths": 0.37, "birefringence_at_589_nm": 1.072, "abbe_number": null, "onset_of_direct_absorption_at_1_per_μm_eV": 1.98, "onset_above_band_gap_eV": 0.32, "onset_of_direct_absorption_at_10_per_μm_eV": 2.35, "direct_absorption_at_589_nm_per_μm": 3.1, "efficiency_of_an_ideal_solar_cell_0.5_μm_thick_by_direct_absorption_percent": 21.6}, "ground_state": {"method": "r²SCAN+rVV10", "program": "dft", "energy_above_hull_meV_per_atom": 17, "magnetic_order": "none"}, "notes_on_the_results": {"notes": ["Every transition is moved up by 0.56 eV, which makes the least direct gap 1.66 eV, as in HSE06. That is also its band gap.", "The transition across r²SCAN+rVV10's least direct gap, at Γ, is weak: its Kane energy 2|p|²/m is 0.12 eV, as a mean over polarisations. The first transition at that point whose mean Kane energy is 1 eV or more lies 0.38 eV higher.", "Direct absorption that is under 1 per μm, but can still matter in a thick piece, begins at the least direct gap of 1.66 eV.", "Some polarisation reaches 1 per μm at 1.77 eV, and at 2.15 eV all of them do, a spread of 0.38 eV. The first polarisation lies at 28° from c and the last at 43° from c, 70° apart.", "Up to 9 eV, the mean ε₂, smoothed by 0.1 eV, has a peak of 8.0 at 4.1 eV.", "Light of 589 nm lies above the direct gap, so the index there is the real part of a complex one, which we haven't tested and which can change fast with the wavelength. The mean index rises by 0.3005 from 656 to 486 nm, for an Abbe number of 6.6, which doesn't count, since the crystal absorbs at or near those wavelengths.", "Sunlight (AM1.5G) offers 23.7 mA/cm² above the band gap of 1.66 eV, of which a film 500 nm thick on a mirror, with no reflection at its front, absorbs 17.3. With only the radiative loss of a perfect absorber with that gap, a film's efficiency would be 21.6%."]}, "run_times": {"this_property": ["HSE06 single point with band energies (8 atoms, 80 k-points, bands at 4 k-points): 20 s on 16 vCPUs (Intel Xeon).", "r²SCAN+rVV10 single point with independent-particle optics (8 atoms, 80 k-points, 82 bands, k·p interpolation between the k-points): 78 s on 4 vCPUs (Intel Xeon).", "r²SCAN+rVV10 single point with independent-particle optics (8 atoms, 80 k-points, 1 k-point for the optics, 13 empty bands): 32 s on 4 vCPUs (Intel Xeon).", "Together these used 13 vCPU-minutes."]}}